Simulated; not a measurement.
{"formula": "WFe2Zn", "space_group": "Fm-3m", "property": "relaxed structure and formation energy", "method": {"name": "r²SCAN", "program": "our DFT code", "known_error": "On magnetic metals in our tests, it missed measured formation enthalpies by 0.08 eV per atom and volumes by 2% on average. Its competing phases and elements may have used any of our builds. Put on one zero, their energies agreed within 0.13 meV per atom in nine of ten, but about one magnetic run in fifty ended in another state."}, "notes": ["A learned potential took the relaxation's first steps, and DFT finished it. No distortion of lower symmetry was looked for, except any that an order of spins or orbitals brings, so the crystal may be unstable against one.", "The values with spin–orbit coupling rest on a further run, with no atom moved and the spins started along c. All the others leave it out. In our tests on six compounds, our DFT code and VASP differed by 0.01 eV per atom on average in the coupling's effect on the formation energy.", "The hull is built from a list of measured and predicted phases of these elements, in the same method. Most of those were relaxed by a learned potential and then loosely by DFT, which in a few left the potential's cell as it was.", "In our tests the cohesive energies of 22 transition metals missed by 0.4 eV per atom on average, and a compound carries its elements' errors in proportion.", "The states at the Fermi level are averaged over about 0.1 eV.", "The formation energy is relative to bcc W, ferromagnetic bcc Fe and hcp Zn.", "Our list of phases has no other structure of this formula, so none was compared.", "r²SCAN puts the magnetic metals Cr, Fe and Co too low in energy beside many of their compounds, so one that has been made can seem unstable, most of all where that element is among its competing phases. In our tests, the formation energies of CoSb, Co₂P, Zr₂Co, HfCo₂, FeGe, FeSi and Cr₃Si lay about 0.1 to 0.2 eV per atom above measured ones, but those of Pt's alloys with Cr or Fe (CrPt₃, FePt, FePt₃ and Fe₃Pt) lay about as far below.", "r²SCAN can give a metal moments that are too large, or that the real one lacks, and can choose the wrong order."], "caution": "Some of these results are doubtful; see the notes after them.", "structure": {"cell": {"a": 5.917}, "sites": [["W", "4a", 0, 0, 0], ["Fe", "8c", 0.25, 0.25, 0.25], ["Zn", "4b", 0.5, 0.5, 0.5]], "relaxed_in": "r²SCAN", "before_relaxation": {"source": "a calculated one from the Alexandria database", "space_group": "Fm-3m", "cell": {"a": 5.837}, "sites": [["W", "4a", 0, 0, 0], ["Fe", "8c", 0.25, 0.25, 0.25], ["Zn", "4b", 0.5, 0.5, 0.5]]}}, "values": {"formation_energy_eV_per_atom": 0.122, "energy_above_hull_meV_per_atom": 134, "cohesive_energy_eV_per_atom": 4.57, "band_gap_eV": 0.0, "states_at_fermi_level_per_eV_per_atom": 0.28, "unenhanced_sommerfeld_coefficient_mJ_per_K2_per_mol_of_atoms": 0.67, "density_g_per_cm3": 11.57, "volume_Å3_per_atom": 12.95, "magnetic_order": "antiferromagnetic", "kind_of_order_is_decided_in_this_method": true, "net_moment_μB_per_formula_unit": 0.0, "formation_energy_with_spin_orbit_eV_per_atom": 0.133, "band_gap_with_spin_orbit_eV": 0.0, "states_at_fermi_level_with_spin_orbit_per_eV_per_atom": 0.29, "dimensions_of_bonding": 3, "is_polar": false, "nearest_neighbours_Å": {"Fe–Zn": 2.56, "W–Fe": 2.56}, "neighbours": {"W": "8 Fe at 2.56 Å and 6 Zn at 2.96 Å", "Fe": "4 W at 2.56 Å, 4 Zn at 2.56 Å and 6 Fe at 2.96 Å", "Zn": "8 Fe at 2.56 Å and 6 W at 2.96 Å"}, "lowest_mixture_of_other_formulas": [{"formula": "Fe", "share_of_atoms": 0.389}, {"formula": "Fe4Zn9", "space_group": "I-43m", "share_of_atoms": 0.361, "formation_energy_eV_per_atom": -0.031, "structure_is_from": "the Materials Project"}, {"formula": "W", "share_of_atoms": 0.25}], "energy_above_that_mixture_meV_per_atom": 134}, "notes_on_the_results": {"notes": ["The relaxed crystal is itself among the listed phases, one built by analogy with a form of WRu₂Zn.", "In its magnetic order, a distortion strains the crystal by up to 0.8%, which is averaged out in the structure that is given.", "Its electrons could fill whole bands, but these overlap the next by at least 1.10 eV."]}, "run_times": {"relaxation_and_ground_state": ["The learned potential PET-OMat, first guess at the structure, which DFT may not use (4 atoms): 8 s on 4 vCPUs (AMD EPYC).", "Our DFT code, r²SCAN single point, 5 runs (spin-polarised): from 7 s (4 atoms, 9×9×9 k-mesh, light settings) to 39 s (8 atoms, 432 k-points, light settings) on 4 vCPUs, summing to 73 s.", "Our DFT code, r²SCAN relaxation (4 atoms, 9×9×9 k-mesh, spin-polarised, 5 steps): 14 s on 4 vCPUs (Intel Xeon).", "Our DFT code, r²SCAN relaxation, 2 runs (8 atoms, 392 k-points, spin-polarised): 7 s (5 steps) and 7 s (6 steps) on 16 vCPUs (AMD EPYC).", "Our DFT code, r²SCAN single point, 7 runs: from 5 s (4 atoms, 9×9×9 k-mesh, light settings) to 38 s (8 atoms, 864 k-points, spin-polarised) on 4 vCPUs, summing to 1.7 min.", "Our DFT code, r²SCAN relaxation (4 atoms, 16×16×16 k-mesh, spin-polarised, 3 steps): 22 s on 16 vCPUs (AMD EPYC).", "Our DFT code, r²SCAN single point with band energies (8 atoms, 864 k-points, bands at 207 k-points, spin-polarised): 15 s on 16 vCPUs (AMD EPYC).", "Our DFT code, r²SCAN single point with density of states (8 atoms, 245 k-points, 1,960-point k-mesh for the density of states, spin-polarised): 12 s on 16 vCPUs (AMD EPYC).", "Our DFT code, r²SCAN+SOC single point with density of states (8 atoms, 245 k-points, 1,960-point k-mesh for the density of states): 26 s on 16 vCPUs (AMD EPYC).", "Together these used 37 vCPU-minutes."]}}